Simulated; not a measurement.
{"formula": "AgRuO3", "space_group": "R-3", "property": "orbital make-up of the electronic states", "method": {"name": "r²SCAN, with Löwdin's projections of the states", "program": "our DFT code", "known_error": "In our tests on 61 crystals, our DFT code and VASP agreed within 0.05 eV on a centre and 1 point on a share nine times in ten, but another choice of orbitals often changes a share by 10 to 60% of itself, and typically moves a centre by 0.1 eV, or by 0.3 for an early metal's d and 0.7 for a metal's p."}, "notes": ["Our DFT code projects the states on free atoms' orbitals, made orthogonal by Löwdin's method, and our own script averages over energy, so counts and shares are approximate.", "A shell's centre is the mean energy of the middle 80% of its filled states, over all its element's atoms, and its marks are the means around their 10% and 90% points. Its count includes its share of the bonds, so a formally empty shell has one too.", "What a shell has below the lowest energy that is counted, as in the 2s bands of N, O and F, is left out, so its count can be short.", "Energies are from the valence-band top, and states are counted down to −12 eV. A shell may have gaps between its marks, so its centre is a mean and needn't be a level. Weight in a distant band can pull a mark far out, and the centre too.", "The shares of the highest filled and the lowest empty state are means over any states that are degenerate with them. Those within 0.3 eV can differ, since a flatter band nearby can outweigh that state.", "The rest of the states lies in shells that aren't named, such as most elements' outer s, or in no orbital, as between the atoms. Most metals' empty p shells aren't projected on, so their neighbours' counts and shares take in part of that weight.", "The remaining notes are on the crystal's structure and ground state.", "r²SCAN can choose the wrong magnetic order, or give one to a crystal that really has none."], "caution": "The crystal's structure or ground state is in some doubt; see the notes after the results.", "values": {"filled_shells": {"Ag 4d": {"electrons_per_atom": 9.8, "centre_eV": -2.4, "lower_mark_eV": -4.3, "upper_mark_eV": -1.1}, "Ru 4d": {"electrons_per_atom": 5.6, "centre_eV": -4.43, "lower_mark_eV": -7.1, "upper_mark_eV": -0.8}, "O 2p": {"electrons_per_atom": 4.9, "centre_eV": -4.19, "lower_mark_eV": -6.9, "upper_mark_eV": -1.2}}, "shares_within_0.3_eV_of_the_valence_band_top_percent": {"O 2p": 47, "Ru 4d": 29, "Ag 4d": 22, "the rest": 3}, "shares_within_0.3_eV_of_the_conduction_band_bottom_percent": {"Ru 4d": 62, "O 2p": 29, "Ag 4d": 3, "the rest": 7}, "shares_of_the_highest_filled_state_percent": {"O 2p": 50, "Ru 4d": 26, "Ag 4d": 20, "the rest": 3}, "shares_of_the_lowest_empty_state_percent": {"Ru 4d": 62, "O 2p": 23, "Ag 4d": 3, "the rest": 12}}, "structure": {"cell": {"a": 5.244, "c": 15.988}, "sites": [["Ag", "6c", 0, 0, 0.1382], ["Ru", "6c", 0, 0, 0.3377], ["O", "18f", 0.0065, 0.3843, 0.9334]], "relaxed_in": "r²SCAN", "starting_structure": "a calculated one from the Open Quantum Materials Database"}, "ground_state": {"method": "r²SCAN", "program": "our DFT code", "energy_above_hull_meV_per_atom": 0, "magnetic_order": "antiferromagnetic"}, "notes_on_the_results": {"notes": ["The remaining notes are on the crystal's structure and ground state.", "Without a U, the gap in r²SCAN of a compound with moments on an open d shell can be several times too narrow.", "The ground state leaves out spin–orbit coupling, which is strong on Ru, and can change or remove the moments, and with them the order and any gap."]}, "run_times": {"this_property": ["Our DFT code, r²SCAN single point with density of states (10 atoms, 7×7×7 k-mesh, 13×13×13 k-mesh for the density of states, spin-polarised): 55 s on 16 vCPUs (AMD EPYC)."]}}